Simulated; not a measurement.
{"formula": "BaCa2AgF8", "space_group": "P-1", "property": "phonon spectrum", "method": {"name": "harmonic phonons by finite displacements in r²SCAN", "program": "The DFT code for the forces and phonopy 4.13 for the interpolation, with our own scripts for the force constants and sums", "known_error": "In our tests of r²SCAN on magnetic insulators, mostly with a U, the highest optical frequency at Γ, without any longitudinal shift, was typically 1% from the measured one and at worst 35% (17 crystals), and the entropy, which lacks the spins' part, up to 22% too low (4)."}, "notes": ["The force constants are from frozen waves at 8 distinct wavevectors, on a superlattice that is at least 8 Å across.", "The LO–TO splitting is from Born charges and ε∞ found by perturbation theory with PBEsol+U, on the crystal as relaxed in PBEsol+U, with a U of 5 eV on Ag, so the longitudinal modes and the highest frequency are less sure than the rest.", "The optical frequencies at Γ are without the shift of the longitudinal modes.", "On a superlattice under 10 Å across the displacements may be off by 5% or more, since it has few of the long waves on which they rest.", "The sums over the modes are given whether or not the crystal survives to each temperature, and leave out anharmonicity, thermal expansion and the spins' part.", "An instability between the calculated wavevectors could be missed, as could a weak one to a uniform strain.", "The Debye temperature is that of a Debye spectrum with the same mean frequency, and can lie far from the usual one, which rests on the sound waves.", "The dispersion's lines are in the reciprocal axes of the conventional cell, and run from Γ up to the wave that doubles the primitive cell. A point with * is interpolated, which is least sure for the lowest branches, and can make a real mode imaginary. At ζ = 0 the longitudinal modes have their shift for that direction. On a superlattice under 10 Å across, a low mode with * can be off by half or more, as one was in our test of HfVGe.", "Wavevectors q are in the reciprocal axes of the conventional cell.", "The remaining notes are on the crystal's structure and ground state.", "r²SCAN can choose the wrong magnetic order, or give one to a crystal that really has none."], "caution": "The crystal's structure or ground state is in some doubt; see the notes after the results.", "structure": {"cell": {"a": 4.028, "b": 5.762, "c": 7.907, "alpha": 86.18, "beta": 89.67, "gamma": 86.34}, "sites": [["Ag", "1a", 0, 0, 0], ["Ba", "1b", 0, 0, 0.5], ["Ca", "2i", 0.496, 0.4886, 0.7598], ["F", "2i", 0.0223, 0.3209, 0.2523], ["F", "2i", 0.0454, 0.2173, 0.7811], ["F", "2i", 0.4326, 0.7518, 0.9845], ["F", "2i", 0.5096, 0.7209, 0.4843]], "relaxed_in": "r²SCAN", "starting_structure": "a calculated one from the Alexandria database"}, "values": {"has_imaginary_modes": false, "highest_frequency_cm-1": 475, "optical_frequencies_at_gamma_cm-1": [72, 88, 103, 105, 121, 129, 129, 135, 142, 169, 172, 190, 201, 205, 214, 219, 228, 237, 242, 256, 261, 279, 282, 287, 290, 305, 318, 319, 325, 333, 379, 425, 438], "highest_longitudinal_frequency_at_gamma_cm-1": 475, "frequencies_at_zone_boundary_cm-1": {"q = (0, 1/2, 0)": [45, 48, 68, 75, 82, 92, 95, 111, 120, 140, 156, 162, 169, 188, 189, 200, 209, 218, 228, 242, 246, 256, 256, 259, 270, 272, 292, 298, 313, 320, 320, 345, 369, 398, 425, 453], "q = (0, 0, 1/2)": [48, 51, 55, 58, 77, 81, 114, 119, 126, 132, 140, 156, 173, 176, 193, 197, 205, 215, 222, 226, 241, 256, 262, 267, 272, 283, 295, 296, 317, 318, 322, 336, 373, 376, 427, 472], "q = (1/2, 1/2, 0)": [56, 73, 79, 83, 86, 99, 116, 119, 134, 138, 156, 158, 190, 192, 201, 204, 222, 230, 237, 241, 245, 256, 259, 267, 268, 279, 280, 297, 302, 327, 330, 334, 354, 362, 415, 432], "q = (1/2, 0, 0)": [58, 69, 74, 74, 95, 103, 120, 127, 129, 136, 151, 164, 177, 182, 191, 191, 206, 214, 228, 239, 247, 249, 252, 253, 270, 275, 278, 293, 318, 321, 340, 358, 375, 380, 418, 430], "q = (0, 1/2, 1/2)": [58, 62, 65, 80, 88, 90, 103, 113, 129, 133, 141, 169, 170, 185, 197, 204, 211, 212, 218, 239, 246, 247, 256, 264, 265, 287, 290, 298, 318, 320, 322, 343, 374, 376, 423, 454], "q = (1/2, 0, 1/2)": [68, 71, 81, 83, 90, 99, 117, 132, 137, 150, 164, 166, 172, 174, 189, 193, 204, 212, 212, 227, 239, 244, 256, 258, 265, 284, 287, 287, 322, 324, 332, 356, 371, 373, 416, 445], "q = (1/2, 1/2, 1/2)": [69, 69, 81, 83, 91, 109, 114, 129, 140, 151, 153, 168, 182, 190, 192, 206, 208, 226, 227, 238, 242, 249, 258, 262, 271, 281, 284, 292, 317, 322, 329, 336, 353, 365, 412, 438]}, "dispersion_cm-1": {"(ζ, 0, 0)": {"ζ = 0": [0, 0, 0, 73, 90, 103, 105, 122, 129, 129, 135, 152, 169, 172, 190, 202, 212, 214, 219, 229, 237, 242, 261, 262, 279, 285, 290, 301, 315, 318, 325, 333, 379, 421, 425, 438], "ζ = 1/4*": [40, 50, 68, 86, 93, 103, 104, 124, 126, 146, 151, 165, 170, 177, 183, 190, 200, 219, 227, 230, 238, 245, 252, 264, 269, 278, 281, 300, 304, 322, 342, 349, 370, 410, 422, 435], "ζ = 1/2": [58, 69, 74, 74, 95, 103, 120, 127, 129, 136, 151, 164, 177, 182, 191, 191, 206, 214, 228, 239, 247, 249, 252, 253, 270, 275, 278, 293, 318, 321, 340, 358, 375, 380, 418, 430]}, "(0, ζ, 0)": {"ζ = 0": [0, 0, 0, 73, 88, 103, 108, 122, 129, 129, 135, 143, 169, 174, 190, 201, 213, 214, 219, 237, 242, 249, 261, 268, 279, 282, 290, 302, 317, 318, 322, 333, 379, 401, 425, 454], "ζ = 1/4*": [30, 32, 64, 74, 86, 96, 100, 109, 120, 136, 142, 151, 175, 179, 194, 201, 209, 220, 226, 232, 239, 254, 260, 263, 273, 280, 291, 304, 311, 319, 323, 340, 374, 401, 424, 453], "ζ = 1/2": [45, 48, 68, 75, 82, 92, 95, 111, 120, 140, 156, 162, 169, 188, 189, 200, 209, 218, 228, 242, 246, 256, 256, 259, 270, 272, 292, 298, 313, 320, 320, 345, 369, 398, 425, 453]}, "(0, 0, ζ)": {"ζ = 0": [0, 0, 0, 73, 88, 103, 108, 121, 129, 130, 135, 143, 169, 190, 190, 204, 208, 214, 219, 235, 241, 242, 261, 277, 279, 287, 290, 296, 316, 318, 325, 333, 365, 379, 425, 469], "ζ = 1/4*": [26, 29, 45, 69, 78, 98, 107, 122, 125, 133, 140, 148, 173, 180, 198, 200, 202, 214, 222, 229, 240, 249, 261, 274, 276, 282, 293, 296, 316, 319, 323, 335, 368, 379, 426, 471], "ζ = 1/2": [48, 51, 55, 58, 77, 81, 114, 119, 126, 132, 140, 156, 173, 176, 193, 197, 205, 215, 222, 226, 241, 256, 262, 267, 272, 283, 295, 296, 317, 318, 322, 336, 373, 376, 427, 472]}}, "density_of_states": {"bin_width_cm-1": 25, "percent_of_modes": [0, 2, 7, 7, 6, 7, 7, 9, 8, 9, 9, 8, 7, 4, 5, 2, 3, 2, 1]}, "mean_frequency_cm-1": 221, "mean_frequency_by_element_cm-1": {"Ag": 138, "Ba": 118, "Ca": 205, "F": 248}, "debye_temperature_of_the_mean_frequency_K": 424, "widest_gap_cm-1": 0, "zero_point_energy_meV_per_atom": 41.1, "vibrational_free_energy_meV_per_atom": {"50 K": 41, "100 K": 38, "200 K": 23, "298 K": -1, "600 K": -118, "1000 K": -330}, "vibrational_entropy_J_per_K_mol_atoms": {"50 K": 2.5, "100 K": 8.3, "200 K": 19.6, "298 K": 28.1, "600 K": 44.5, "1000 K": 57.1}, "isochoric_heat_capacity_J_per_K_mol_atoms": {"50 K": 5.0, "100 K": 12.3, "200 K": 19.9, "298 K": 22.4, "600 K": 24.3, "1000 K": 24.7}, "isochoric_specific_heat_at_298_K_J_per_g_K": 0.562, "mean_on_site_force_constant_N_per_m": {"Ag": 197, "Ba": 152, "Ca": 114, "F": 80}, "rms_displacement_along_one_axis_at_298_K_Å": {"Ag": 0.105, "Ba": 0.095, "Ca": 0.099, "F": 0.124}, "rms_displacement_along_one_axis_at_0_K_Å": {"Ag": 0.042, "Ba": 0.037, "Ca": 0.05, "F": 0.067}, "rms_displacement_by_axis_at_298_K_Å": {"Ag": {"a": 0.112, "b": 0.108, "c": 0.099}, "Ba": {"a": 0.09, "b": 0.092, "c": 0.101}, "Ca": {"a": 0.097, "b": 0.101, "c": 0.097}, "F": {"a": 0.128, "b": 0.124, "c": 0.122}}}, "ground_state": {"method": "r²SCAN", "program": "dft", "energy_above_hull_meV_per_atom": 68, "magnetic_order": "ferromagnetic", "kind_of_order_is_decided_in_this_method": false}, "notes_on_the_results": {"notes": ["The zone's boundary is listed only where a wave doubles the cell. The softest mode there has 40% of its kinetic energy on Ba, 37% on Ag and 18% on F.", "The spectrum has no gap wider than 6 cm⁻¹.", "The forces are those of its calculated ferromagnetic order at 0 K.", "The remaining notes are on the crystal's structure and ground state.", "The magnetic order is undecided, since the lowest states are too close to rank with confidence.", "The gap depends on the order: in r²SCAN and on the same k-points, another state, with opposed spins and no net moment, has a gap that is 0.08 eV wider.", "Without a U, the gap in r²SCAN of a compound with moments on an open d shell can be several times too narrow."]}, "run_times": {"this_property": ["r²SCAN single point, 178 runs (spin-polarised): from 12 s (12 atoms, 128 k-points) to 40 s (24 atoms, 64 k-points) on 16 vCPUs, summing to 74 min.", "PBEsol+U single point, 4 runs (12 atoms, spin-polarised): from 7 s (32 k-points, light settings) to 11 s (48 k-points) on 4 vCPUs (AMD EPYC), summing to 36 s.", "PBEsol+U single point (12 atoms, 216 k-points, spin-polarised): 15 s on 16 vCPUs (AMD EPYC).", "PBEsol+U search for the lowest filling of the orbitals, 2 runs (12 atoms, 18 k-points, spin-polarised, light settings): 6 to 8 s each on 4 vCPUs (AMD EPYC).", "PBEsol+U relaxation (12 atoms, 48 k-points, spin-polarised, 6 steps): 15 s on 16 vCPUs (AMD EPYC).", "PBEsol+U single point with band energies, 2 runs (12 atoms, 216 k-points, spin-polarised): 15 s (bands at 29 k-points) and 23 s (bands at 174 k-points) on 16 vCPUs (AMD EPYC).", "PBEsol+U DFPT permittivity and Born charges with their ground state (12 atoms, 84 k-points, further k-points of its own for the field's response, spin-polarised): 41 s on 16 vCPUs (AMD EPYC).", "phonopy, phonon spectrum and thermal properties from given force constants (12 atoms): 5 s on 4 vCPUs (AMD EPYC).", "phonopy, phonon density of states from given force constants (12 atoms): 3 s on 4 vCPUs (AMD EPYC).", "phonopy, phonon dispersion from given force constants (12 atoms): 2 s on 4 vCPUs (AMD EPYC).", "Together these used 20 vCPU-hours."]}}